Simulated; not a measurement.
{"formula": "C16H14O6Zn", "space_group": "P2_1", "property": "electric field gradients and quadrupole couplings", "method": {"name": "r²SCAN+rVV10", "program": "dft", "known_error": "In our tests on 74 crystals, 83 quadrupole couplings of various elements lay typically 10% from the measured ones, and within 25% four times in five, though small ones can be far off."}, "notes": ["The gradients are for atoms at rest. Vzz is the tensor's principal value of largest size. A coupling is the size of eQVzz/h, for the isotope's tabulated quadrupole moment Q (Stone, IAEA, INDC(NDS)-0833, 2021). A site's number counts its element's sites in the structure's order.", "Our tests had no ²H. Where water or a CH₃, NH₃ or NH₄ group turns, a measured coupling is an average, and can be far smaller.", "The remaining notes are on the crystal's structure and ground state.", "The gap in r²SCAN+rVV10 is typically 20 to 30% too narrow, by our tests."], "caution": "Some of these results are doubtful; see the notes after them.", "structure": {"cell": {"a": 5.438, "b": 7.785, "c": 15.788, "beta": 97.69}, "sites": [["Zn", "2a", 0.0051, -0.007, 0.074], ["H", "2a", 0.0303, 0.3519, 0.5915], ["H", "2a", 0.1311, 0.8387, 0.5276], ["H", "2a", 0.2198, 0.6695, 0.2507], ["H", "2a", 0.2183, 0.1991, 0.9318], ["H", "2a", 0.1666, 0.1518, 0.3469], ["H", "2a", 0.2413, 0.7537, 0.8087], ["H", "2a", 0.2547, 0.3473, 0.7356], ["H", "2a", 0.3407, 0.8379, 0.6731], ["H", "2a", 0.3898, 0.3412, 0.8936], ["H", "2a", 0.3394, 0.2888, 0.0978], ["H", "2a", 0.4323, 0.6727, 0.3969], ["H", "2a", 0.3468, 0.3835, 0.2003], ["H", "2a", 0.3846, 0.1558, 0.492], ["H", "2a", 0.373, 0.514, 0.1094], ["C", "2a", 0.0497, 0.9126, 0.5749], ["C", "2a", 0.0727, 0.0044, 0.7211], ["C", "2a", 0.1706, 0.9108, 0.6581], ["C", "2a", 0.1446, 0.5988, 0.3005], ["C", "2a", 0.1708, 0.5048, 0.4484], ["C", "2a", 0.2014, 0.8557, 0.9318], ["C", "2a", 0.2063, 0.4182, 0.6032], ["C", "2a", 0.2635, 0.5984, 0.3835], ["C", "2a", 0.2978, 0.8688, 0.8457], ["C", "2a", 0.3027, 0.5036, 0.5364], ["C", "2a", 0.2934, 0.9892, 0.2105], ["C", "2a", 0.3324, 0.4153, 0.6855], ["C", "2a", 0.3429, 0.0865, 0.3612], ["C", "2a", 0.4395, 0.9986, 0.2959], ["C", "2a", 0.4223, 0.3904, 0.1399], ["C", "2a", 0.4685, 0.0881, 0.4433], ["O", "2a", 0.0871, 0.0683, 0.197], ["O", "2a", 0.1596, 0.9965, 0.9679], ["O", "2a", 0.1749, 0.7126, 0.9654], ["O", "2a", 0.1803, 0.0172, 0.8036], ["O", "2a", 0.2584, 0.3222, 0.9302], ["O", "2a", 0.3641, 0.9013, 0.1506]], "relaxed_in": "r²SCAN+rVV10", "starting_structure": "a measured one from the Crystallography Open Database"}, "values": {"sites": {"Zn": {"Vzz_1e21_V_per_m2": -4.18, "asymmetry": 0.73, "Vzz_axis": "at 82° to its shortest bond (to O)", "isotope": "67Zn", "quadrupole_coupling_size_MHz": 12.3, "highest_NQR_line_MHz": 3.42}, "H1": {"Vzz_1e21_V_per_m2": 2.89, "asymmetry": 0.08, "isotope": "2H", "quadrupole_coupling_size_MHz": 0.199, "highest_NQR_line_MHz": 0.153}, "H2": {"Vzz_1e21_V_per_m2": 2.89, "asymmetry": 0.07, "isotope": "2H", "quadrupole_coupling_size_MHz": 0.2, "highest_NQR_line_MHz": 0.153}, "H3": {"Vzz_1e21_V_per_m2": 2.85, "asymmetry": 0.06, "isotope": "2H", "quadrupole_coupling_size_MHz": 0.197, "highest_NQR_line_MHz": 0.15}, "H4": {"Vzz_1e21_V_per_m2": 3.22, "asymmetry": 0.15, "isotope": "2H", "quadrupole_coupling_size_MHz": 0.223, "highest_NQR_line_MHz": 0.175}, "H5": {"Vzz_1e21_V_per_m2": 2.83, "asymmetry": 0.04, "isotope": "2H", "quadrupole_coupling_size_MHz": 0.196, "highest_NQR_line_MHz": 0.149}, "H6": {"Vzz_1e21_V_per_m2": 2.57, "asymmetry": 0.08, "isotope": "2H", "quadrupole_coupling_size_MHz": 0.178, "highest_NQR_line_MHz": 0.137}, "H7": {"Vzz_1e21_V_per_m2": 2.86, "asymmetry": 0.05, "isotope": "2H", "quadrupole_coupling_size_MHz": 0.198, "highest_NQR_line_MHz": 0.151}, "H8": {"Vzz_1e21_V_per_m2": 2.87, "asymmetry": 0.08, "isotope": "2H", "quadrupole_coupling_size_MHz": 0.198, "highest_NQR_line_MHz": 0.153}, "H9": {"Vzz_1e21_V_per_m2": 3.08, "asymmetry": 0.14, "isotope": "2H", "quadrupole_coupling_size_MHz": 0.213, "highest_NQR_line_MHz": 0.167}, "H10": {"Vzz_1e21_V_per_m2": 2.82, "asymmetry": 0.04, "isotope": "2H", "quadrupole_coupling_size_MHz": 0.195, "highest_NQR_line_MHz": 0.148}, "H11": {"Vzz_1e21_V_per_m2": 2.87, "asymmetry": 0.07, "isotope": "2H", "quadrupole_coupling_size_MHz": 0.199, "highest_NQR_line_MHz": 0.153}, "H12": {"Vzz_1e21_V_per_m2": 2.79, "asymmetry": 0.04, "isotope": "2H", "quadrupole_coupling_size_MHz": 0.193, "highest_NQR_line_MHz": 0.147}, "H13": {"Vzz_1e21_V_per_m2": 2.9, "asymmetry": 0.08, "isotope": "2H", "quadrupole_coupling_size_MHz": 0.2, "highest_NQR_line_MHz": 0.154}, "H14": {"Vzz_1e21_V_per_m2": 2.73, "asymmetry": 0.04, "isotope": "2H", "quadrupole_coupling_size_MHz": 0.189, "highest_NQR_line_MHz": 0.143}, "C1": {"Vzz_1e21_V_per_m2": 2.97, "asymmetry": 0.02}, "C2": {"Vzz_1e21_V_per_m2": -3.69, "asymmetry": 0.2}, "C3": {"Vzz_1e21_V_per_m2": 2.25, "asymmetry": 0.16}, "C4": {"Vzz_1e21_V_per_m2": 2.41, "asymmetry": 0.24}, "C5": {"Vzz_1e21_V_per_m2": 2.08, "asymmetry": 0.49}, "C6": {"Vzz_1e21_V_per_m2": 4.14, "asymmetry": 0.49}, "C7": {"Vzz_1e21_V_per_m2": 2.79, "asymmetry": 0.12}, "C8": {"Vzz_1e21_V_per_m2": 3.09, "asymmetry": 0.06}, "C9": {"Vzz_1e21_V_per_m2": 4.27, "asymmetry": 0.32}, "C10": {"Vzz_1e21_V_per_m2": 3.15, "asymmetry": 0.29}, "C11": {"Vzz_1e21_V_per_m2": 3.78, "asymmetry": 0.46}, "C12": {"Vzz_1e21_V_per_m2": 3.49, "asymmetry": 0.07}, "C13": {"Vzz_1e21_V_per_m2": 3.63, "asymmetry": 0.1}, "C14": {"Vzz_1e21_V_per_m2": 2.02, "asymmetry": 0.71}, "C15": {"Vzz_1e21_V_per_m2": 1.06, "asymmetry": 0.16}, "C16": {"Vzz_1e21_V_per_m2": 2.76, "asymmetry": 0.15}, "O1": {"Vzz_1e21_V_per_m2": 9.57, "asymmetry": 0.97, "isotope": "17O", "quadrupole_coupling_size_MHz": 5.92, "highest_NQR_line_MHz": 1.57}, "O2": {"Vzz_1e21_V_per_m2": 10.2, "asymmetry": 0.85, "isotope": "17O", "quadrupole_coupling_size_MHz": 6.28, "highest_NQR_line_MHz": 1.7}, "O3": {"Vzz_1e21_V_per_m2": -13.5, "asymmetry": 0.58, "isotope": "17O", "quadrupole_coupling_size_MHz": 8.33, "highest_NQR_line_MHz": 2.36}, "O4": {"Vzz_1e21_V_per_m2": 18.0, "asymmetry": 0.83, "isotope": "17O", "quadrupole_coupling_size_MHz": 11.2, "highest_NQR_line_MHz": 3.03}, "O5": {"Vzz_1e21_V_per_m2": -13.5, "asymmetry": 0.56, "isotope": "17O", "quadrupole_coupling_size_MHz": 8.36, "highest_NQR_line_MHz": 2.38}, "O6": {"Vzz_1e21_V_per_m2": -10.6, "asymmetry": 0.87, "isotope": "17O", "quadrupole_coupling_size_MHz": 6.56, "highest_NQR_line_MHz": 1.77}}}, "ground_state": {"method": "r²SCAN+rVV10", "program": "dft", "energy_above_hull_meV_per_atom": 160, "magnetic_order": "none"}, "notes_on_the_results": {"notes": ["Where the asymmetry is near 1, Vzz's sign and axis say little.", "The remaining notes are on the crystal's structure and ground state.", "Its volume ends 6% smaller than in the measured structure from which it began. The calculation leaves out thermal and zero-point expansion."]}, "run_times": {"this_property": ["r²SCAN+rVV10 single point with electric field gradients (74 atoms, 72 k-points): 38 s on 16 vCPUs (AMD EPYC)."]}}